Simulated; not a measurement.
{"material": "amorphous Si₅₉Al₄₁ oxide", "family": "silicate glasses and oxynitrides", "design": {"base": "Si", "second": "Al", "second_percent": 41, "third": null, "third_percent": 0, "fourth": null, "fourth_percent": 0, "nitrogen": 0}, "nominal_atomic_percent": {"Al": 14.67, "O": 64.22, "Si": 21.11}, "method": "One cell of this glass, which learned potentials quenched from the melt and DFT then relaxed. One cell's values scatter about the glass's. Springs kept the hot anions from pairing. So fast a quench leaves more disorder than a real glass has, and the composition may really crystallise or unmix. VASP then calculated the cells in r²SCAN+rVV10 at one k-point, without spin. A cell counts as relaxed if no force is over 0.15 eV/Å. A learned potential proposes how the ions follow a strain or a field, and directions in which it slides are pinned. That can leave one cell's modulus a fifth too high. The moduli are Voigt's averages, an upper bound. Neighbours are counted within 1.32 times the cation's usual distance to its three nearest anions, and their means are over the cations. The mean bond length averages each kind of bond's median. The formation energy is from the elements' crystals and molecules, whose runs had their own cutoff and k-meshes, with no correction. The electrons' responses are plain r²SCAN's. The spectrum is of independent electrons on a finer mesh, with the empty bands raised by HSE06's shift. Tauc's line is fitted where α is 30,000 to 200,000 per cm, and no gap is given where it ends well below the cells' lowest transitions. The index is at 633 nm, from ε∞ in a finite field, with that spectrum's dispersion.", "check_against_measurements": {"summary": "Against measurements on dense films and bulk glasses of oxides and oxynitrides, this method's mean error, and its root-mean-square error in a change, were: density 1% low and 5% (45 cases); Young's modulus 18% low and 21% (29 cases); index 1% high and 3% (34 cases); dielectric constant κ 3% low and 37% (76 cases); Tauc gap 13% low and 23% (31 cases, and 1 with no value). Over amorphous materials of all sorts, they were 1% high and 2% for 50 bond lengths, and 1% high and 13% for 53 coordination numbers. No formation energy or thermal conductivity was compared.", "properties": {"density": {"bar": "met", "least_change_taken_as_resolved": "12%"}, "Young's modulus": {"bar": "missed, with an error in a change of 21% (23% among films), against a bar of 11% and 64% for predicting no change", "least_change_taken_as_resolved": "26%"}, "refractive index": {"bar": "missed, with an error in a change of 4.1% among films, against a bar of 3.5% and 19% for predicting no change", "least_change_taken_as_resolved": "7%"}, "dielectric constant κ": {"bar": "missed, with an error in a change of 37% (45% among films), against a bar of 15% and 90% for predicting no change", "least_change_taken_as_resolved": "45%"}, "Tauc gap": {"bar": "missed, with an error in a change of 23%, against a bar of 9% and 39% for predicting no change", "least_change_taken_as_resolved": "26%"}, "mean bond length": {"bar": "missed, with an error in a change of 2.7% among films, against a bar of 2% and 22% for predicting no change", "least_change_taken_as_resolved": "4%"}, "mean coordination number": {"bar": "missed, with an error in a change of 13% (15% among films), against a bar of 10% and 69% for predicting no change", "least_change_taken_as_resolved": "17%"}}}, "atoms_in_the_cell": {"Al": 14, "O": 63, "Si": 21}, "density_g_per_cm3": 2.345, "youngs_modulus_gpa": 59.685, "mean_coordination": 4.029, "mean_bond_length_angstrom": 1.677, "formation_energy_ev_per_atom": -2.996, "static_dielectric_constant": 4.688, "refractive_index": 1.5, "tauc_gap_ev": 6.527, "bulk_modulus_gpa": 33.254, "shear_modulus_gpa": 24.851, "electronic_dielectric_constant": 2.224, "hse06_gap_between_levels_at_gamma_ev": 5.958, "failures": [], "structure_from_the_learned_potential": {"cubic_cell_side_angstrom": 11.231, "positions_angstrom": {"Al": [[7.026, 4.654, 10.343], [10.887, 7.347, 3.977], [0.218, 4.607, 2.386], [3.906, 4.697, 9.504], [8.965, 5.58, 9.197], [5.271, 3.83, 4.624], [2.607, 3.788, 6.682], [2.201, 2.29, 9.981], [6.265, 5.477, 2.24], [7.238, 7.598, 0.166], [2.827, 1.546, 5.279], [9.576, 11.218, 4.363], [4.184, 7.305, 0.613], [10.133, 7.148, 1.155]], "O": [[4.585, 10.974, 3.65], [10.491, 1.213, 7.198], [6.501, 3.115, 3.586], [3.648, 0.217, 5.959], [7.735, 4.716, 8.284], [9.556, 10.369, 5.897], [6.179, 0.844, 5.651], [5.095, 10.805, 9.433], [10.335, 7.495, 10.748], [9.914, 5.286, 1.486], [11.121, 0.818, 4.311], [3.626, 1.84, 9.129], [0.747, 8.485, 8.886], [0.673, 7.348, 5.375], [8.43, 1.254, 4.026], [5.757, 1.731, 10.739], [5.954, 1.753, 8.107], [6.047, 4.522, 6.026], [5.577, 9.566, 5.66], [6.937, 7.299, 5.634], [7.154, 4.571, 1.002], [3.373, 7.085, 2.122], [0.076, 5.521, 3.889], [5.872, 6.828, 1.091], [8.864, 3.044, 2.132], [2.003, 1.33, 0.117], [11.081, 7.825, 2.375], [9.097, 7.479, 4.208], [1.226, 4.719, 6.217], [8.842, 4.1, 10.582], [6.848, 8.704, 3.464], [4.826, 5.125, 3.279], [3.704, 3.125, 5.267], [0.317, 0.425, 1.802], [8.555, 5.23, 5.838], [10.122, 10.283, 8.631], [2.654, 10.611, 1.637], [8.464, 7.854, 1.545], [5.447, 4.369, 10.019], [2.34, 1.178, 3.539], [0.848, 2.456, 8.925], [7.433, 5.797, 3.448], [4.211, 8.731, 10.912], [6.791, 8.989, 10.537], [4.64, 7.524, 4.361], [3.451, 4.587, 7.892], [8.021, 0.299, 7.612], [1.76, 2.084, 6.571], [0.748, 10.296, 10.748], [7.753, 6.336, 10.283], [9.236, 9.93, 3.192], [1.333, 5.264, 1.245], [2.648, 5.825, 4.401], [3.438, 6.088, 10.794], [5.518, 10.683, 0.799], [1.054, 6.017, 9.911], [4.36, 1.516, 1.804], [0.518, 2.958, 2.728], [7.837, 2.712, 6.575], [1.292, 11.151, 8.26], [7.03, 1.327, 1.772], [2.55, 3.932, 10.489], [10.227, 6.404, 8.436]], "Si": [[3.801, 6.453, 3.503], [1.972, 5.358, 11.04], [9.556, 11.096, 7.321], [8.405, 8.618, 3.048], [0.434, 10.063, 9.144], [5.007, 11.016, 5.254], [0.632, 1.403, 3.052], [7.972, 6.342, 4.837], [7.013, 1.37, 6.961], [0.005, 7.159, 9.447], [0.76, 1.403, 7.737], [5.394, 9.783, 10.668], [3.528, 0.364, 2.582], [5.974, 8.291, 4.791], [8.765, 4.186, 1.013], [5.692, 1.043, 0.964], [7.687, 2.174, 2.985], [7.487, 4.285, 6.712], [5.068, 1.208, 9.336], [1.196, 5.839, 5.124], [1.412, 11.213, 0.683]]}}, "structure_relaxed_by_dft": {"cubic_cell_side_angstrom": 11.184, "positions_angstrom": {"Al": [[7.005, 4.626, 10.24], [10.852, 7.358, 3.958], [0.199, 4.592, 2.403], [3.882, 4.691, 9.467], [8.953, 5.559, 9.164], [5.241, 3.819, 4.601], [2.582, 3.788, 6.653], [2.19, 2.275, 9.946], [6.234, 5.44, 2.214], [7.206, 7.57, 0.153], [2.809, 1.544, 5.264], [9.544, 11.156, 4.349], [4.159, 7.29, 0.612], [10.095, 7.139, 1.141]], "O": [[4.572, 10.905, 3.64], [10.439, 1.181, 7.158], [6.472, 3.103, 3.566], [3.628, 0.217, 5.948], [7.697, 4.695, 8.267], [9.509, 10.282, 5.867], [6.155, 0.853, 5.614], [5.065, 10.777, 9.37], [10.279, 7.475, 10.679], [9.874, 5.287, 1.479], [11.103, 0.775, 4.322], [3.604, 1.852, 9.07], [0.786, 8.433, 8.838], [0.671, 7.354, 5.365], [8.42, 1.255, 4.025], [5.744, 1.73, 10.691], [5.94, 1.777, 8.062], [6.026, 4.506, 5.997], [5.556, 9.523, 5.671], [6.92, 7.264, 5.618], [7.124, 4.545, 0.969], [3.346, 7.081, 2.119], [0.049, 5.524, 3.889], [5.845, 6.805, 1.083], [8.838, 3.038, 2.122], [2.013, 1.303, 0.121], [11.061, 7.809, 2.348], [9.059, 7.462, 4.173], [1.181, 4.705, 6.218], [8.842, 4.097, 10.518], [6.8, 8.678, 3.449], [4.798, 5.104, 3.26], [3.678, 3.121, 5.246], [0.306, 0.425, 1.796], [8.54, 5.208, 5.816], [10.08, 10.21, 8.603], [2.641, 10.539, 1.644], [8.423, 7.827, 1.525], [5.417, 4.333, 9.969], [2.337, 1.17, 3.525], [0.817, 2.42, 8.916], [7.407, 5.768, 3.417], [4.168, 8.7, 10.838], [6.757, 8.958, 10.474], [4.604, 7.49, 4.37], [3.415, 4.603, 7.858], [7.978, 0.282, 7.58], [1.745, 2.087, 6.552], [0.741, 10.234, 10.708], [7.727, 6.313, 10.232], [9.199, 9.901, 3.154], [1.344, 5.224, 1.281], [2.618, 5.791, 4.392], [3.424, 6.065, 10.751], [5.474, 10.635, 0.789], [1.031, 5.971, 9.903], [4.348, 1.517, 1.807], [0.504, 2.946, 2.751], [7.837, 2.702, 6.541], [1.296, 11.09, 8.217], [7.019, 1.305, 1.767], [2.54, 3.908, 10.455], [10.204, 6.369, 8.364]], "Si": [[3.769, 6.428, 3.495], [1.967, 5.326, 11.024], [9.509, 11.016, 7.29], [8.355, 8.592, 3.024], [0.445, 10.003, 9.104], [4.988, 10.966, 5.244], [0.634, 1.389, 3.057], [7.951, 6.312, 4.808], [6.995, 1.371, 6.923], [0.016, 7.121, 9.392], [0.75, 1.39, 7.705], [5.358, 9.747, 10.599], [3.52, 0.351, 2.575], [5.943, 8.252, 4.788], [8.736, 4.175, 0.996], [5.676, 1.039, 0.962], [7.666, 2.164, 2.979], [7.466, 4.268, 6.684], [5.049, 1.227, 9.283], [1.168, 5.831, 5.127], [1.406, 11.146, 0.69]]}}, "run_times": ["melt and quench on the learned potential PET-MAD-S 1.6 (with VASP's single points, to correct its pressure), 6 runs (98 to 103 atoms): 2,719 to 3,945 s each on 4 vCPUs (Intel Xeon).", "r²SCAN+rVV10 relaxation in VASP, 6 runs (98 to 103 atoms): 172 to 401 s each on 16 vCPUs (AMD EPYC, Intel Xeon).", "r²SCAN response to a field in VASP, 4 runs (98 to 103 atoms): 1,221 to 1,732 s each on 16 vCPUs (AMD EPYC).", "r²SCAN+rVV10 force constants in VASP, 4 runs (98 to 103 atoms): 398 to 579 s each on 16 vCPUs (AMD EPYC, Intel Xeon).", "r²SCAN+rVV10 elastic constants in VASP, 6 runs (98 to 103 atoms): 615 to 995 s each on 16 vCPUs (AMD EPYC, Intel Xeon).", "HSE06 levels in VASP, 4 runs (98 to 103 atoms): 61 to 290 s each on 16 vCPUs (AMD EPYC, Intel Xeon).", "r²SCAN optical spectrum in VASP, 4 runs (98 to 103 atoms): 376 to 1,149 s each on 16 vCPUs (AMD EPYC, Intel Xeon).", "r²SCAN response to a field in VASP (again, by damped steps, as the Born charges had missed their sum rule), 2 runs (98 to 103 atoms): 1,344 to 1,380 s each on 16 vCPUs (AMD EPYC, Intel Xeon)."]}